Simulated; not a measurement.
{"formula": "In12GaSn3", "space_group": "P4/mmm", "property": "orbital make-up of the electronic states", "method": {"name": "r²SCAN, with Löwdin's projections of the states", "program": "our DFT code", "known_error": "In our tests on 61 crystals, our DFT code and VASP agreed within 0.05 eV on a centre and 1 point on a share nine times in ten, but another choice of orbitals often changes a share by 10 to 60% of itself, and typically moves a centre by 0.1 eV, or by 0.3 for an early metal's d and 0.7 for a metal's p."}, "notes": ["Our DFT code projects the states on free atoms' orbitals, made orthogonal by Löwdin's method, and our own script averages over energy, so counts and shares are approximate.", "A shell's centre is the mean energy of the middle 80% of its filled states, over all its element's atoms, and its marks are the means around their 10% and 90% points. Its count includes its share of the bonds, so a formally empty shell has one too.", "Energies are from the Fermi level, and states are counted down to −17 eV. A shell may have gaps between its marks, so its centre is a mean and needn't be a level. Weight in a distant band can pull a mark far out, and the centre too.", "Densities of states are of both spins, and are converged to about 5%, except beside narrow peaks and in dips. Those at the Fermi level are averaged over about 0.1 eV, so beside a steep edge they take in its tail.", "The rest of the states lies in shells that aren't named, such as most elements' outer s, or in no orbital, as between the atoms.", "These states are calculated without spin–orbit coupling, which would split In 5p and Sn 5p.", "The remaining notes are on the crystal's structure and ground state.", "r²SCAN puts grey tin, the reference for Sn, about 0.1 eV per atom too far below white tin, the metal (against the real difference in Mehl et al., arXiv:2010.07168). So a metal's formation energy can be about 0.1 eV too high for each Sn atom, as our fit to measured intermetallics also finds, with a wide scatter. That changes its energy above the hull only where elemental Sn is a competing phase."], "structure": {"cell": {"a": 4.459, "c": 20.993}, "sites": [["In", "1a", 0, 0, 0], ["In", "1b", 0, 0, 0.5], ["In", "2g", 0, 0, 0.2445], ["In", "4i", 0, 0.5, 0.118], ["In", "4i", 0, 0.5, 0.3724], ["Ga", "1c", 0.5, 0.5, 0], ["Sn", "1d", 0.5, 0.5, 0.5], ["Sn", "2h", 0.5, 0.5, 0.245]], "relaxed_in": "r²SCAN", "starting_structure": "a calculated one from the Alexandria database"}, "values": {"filled_shells": {"In 5s": {"electrons_per_atom": 1.3, "centre_eV": -4.52, "lower_mark_eV": -8.5, "upper_mark_eV": -1.0}, "In 5p": {"electrons_per_atom": 1.7, "centre_eV": -3.77, "lower_mark_eV": -8.4, "upper_mark_eV": -0.6}, "Ga 4s": {"electrons_per_atom": 1.4, "centre_eV": -4.89, "lower_mark_eV": -8.6, "upper_mark_eV": -1.2}, "Ga 4p": {"electrons_per_atom": 1.7, "centre_eV": -3.39, "lower_mark_eV": -7.8, "upper_mark_eV": -0.5}, "Sn 5s": {"electrons_per_atom": 1.6, "centre_eV": -6.53, "lower_mark_eV": -9.5, "upper_mark_eV": -2.0}, "Sn 5p": {"electrons_per_atom": 2.3, "centre_eV": -3.01, "lower_mark_eV": -7.1, "upper_mark_eV": -0.5}}, "states_at_the_fermi_level_per_eV_per_atom": 0.45, "mean_states_per_eV_per_atom_in_ranges_from_the_fermi_level": {"−1.5 to 0 eV": 0.46, "−0.3 to 0 eV": 0.43, "0 to 0.3 eV": 0.42, "0 to 1.5 eV": 0.47}, "shares_at_the_fermi_level_percent": {"In 5p": 47, "In 5s": 22, "Sn 5p": 19, "Ga 4p": 5, "Sn 5s": 3, "Ga 4s": 2, "the rest": 3}, "states_at_the_fermi_level_per_eV_per_atom_of_its_element": {"In 5s": 0.13, "In 5p": 0.28, "Ga 4s": 0.11, "Ga 4p": 0.35, "Sn 5s": 0.082, "Sn 5p": 0.46}}, "ground_state": {"method": "r²SCAN", "program": "our DFT code", "energy_above_hull_meV_per_atom": 74, "magnetic_order": "none"}, "notes_on_the_results": {"notes": ["Within 1.5 eV of the Fermi level the density of states, per eV and atom and averaged over about 0.1 eV, is highest (0.50) at +0.60 eV. Within 1.5 eV of the Fermi level it is lowest (0.40) at +0.05 eV."]}, "run_times": {"this_property": ["Our DFT code, r²SCAN single point with density of states (16 atoms, 192 k-points, 900-point k-mesh for the density of states): 33 s on 16 vCPUs (AMD EPYC)."]}}